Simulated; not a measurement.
{"formula": "Al11O15N", "space_group": "P1", "property": "point defect", "of": {"defect": "O vacancy", "site": ["O", "1a", 0.4975, 0.9958, 0.2508]}, "method": {"name": "r²SCAN supercell at one k-point, searched from several starting structures in PBEsol, corrected for its size, and set against HSE06's band edges", "program": "VASP 6.6.1, with our DFT code for the band edges and the permittivity, and pydefect 0.10.1 for the correction", "known_error": "Seven anion vacancies' levels were 0.6 eV from measured ones on average; formation energies were 0.5 eV off for Schottky and Frenkel pairs, nearly all in halides, and a like calculation of neutral oxygen vacancies was 0.8 eV off."}, "notes": ["But for a few atoms, the crystal's cell is nearly 2 copies of a smaller one. The smaller cell's bands and phonon branches are folded into this one's zone, so a gap may be direct, or a state or mode lie at Γ, only by that folding.", "The remaining notes are on the crystal's structure and ground state.", "The gap in r²SCAN is typically 20 to 30% too narrow, by our tests."], "caution": "Some of these results are doubtful; see the notes after them.", "structure": {"cell": {"a": 5.58, "b": 5.642, "c": 7.872, "alpha": 89.85, "beta": 88.84, "gamma": 89.77}, "sites": [["Al", "1a", 0, 0, 0], ["Al", "1a", 0.0009, 0.4875, 0.0002], ["Al", "1a", 0.0145, 0.2455, 0.6168], ["Al", "1a", 0.0311, 0.7396, 0.3555], ["Al", "1a", 0.2668, 0.2421, 0.2382], ["Al", "1a", 0.2721, 0.7498, 0.7372], ["Al", "1a", 0.5007, 0.745, 0.1191], ["Al", "1a", 0.5196, 0.236, 0.8568], ["Al", "1a", 0.5343, 0.002, 0.4844], ["Al", "1a", 0.5328, 0.4884, 0.4743], ["Al", "1a", 0.7596, 0.7499, 0.738], ["O", "1a", 0.0163, 0.9745, 0.7453], ["O", "1a", 0.0171, 0.5157, 0.7461], ["O", "1a", 0.035, 0.4869, 0.2278], ["O", "1a", 0.0365, 0.9951, 0.2283], ["O", "1a", 0.242, 0.7405, 0.978], ["O", "1a", 0.2484, 0.2436, 0.9927], ["O", "1a", 0.2812, 0.2465, 0.4818], ["O", "1a", 0.283, 0.7342, 0.4968], ["O", "1a", 0.497, 0.4889, 0.245], ["O", "1a", 0.4975, 0.9958, 0.2508], ["O", "1a", 0.5161, 0.5079, 0.7297], ["O", "1a", 0.7531, 0.2488, 0.4987], ["O", "1a", 0.7619, 0.7383, 0.4896], ["O", "1a", 0.7754, 0.7425, 0.9853], ["O", "1a", 0.7877, 0.2458, 0.972], ["N", "1a", 0.5149, 0.9737, 0.727]], "relaxed_in": "r²SCAN", "starting_structure": "a calculated one from the Materials Project"}, "values": {"host_band_gap_eV": 5.96, "stable_charges": [2, 1, 0], "further_charges_may_be_stable": true, "transition_levels": [{"charges": "+2/+1", "above_valence_band_eV": 2.49, "below_conduction_band_eV": 3.47}, {"charges": "+1/0", "above_valence_band_eV": 3.06, "below_conduction_band_eV": 2.89}], "formation_energy_with_fermi_level_at_valence_band_top_eV": {"+2": -4.06, "+1": -1.58, "0": 1.49}, "formation_energy_with_fermi_level_in_mid_gap_eV": 1.4, "growth_for_these_energies": {"favours_the_defect": "most", "chemical_potentials_from_elements_at_0_K_eV": {"O": -5.51}, "in_equilibrium_with": ["the phases into which the crystal would decompose, in its place", "elemental Al", "solid Al₂O₃ from the Materials Project"]}, "opposite_growth": {"chemical_potentials_from_elements_at_0_K_eV": {"O": -4.03}, "in_equilibrium_with": ["the phases into which the crystal would decompose, in its place", "N₂ gas at 1000 K and 1 bar", "solid AlN from the Materials Project", "solid Al₂O₃ from the Materials Project"], "adds_to_formation_energy_eV": 1.49}, "unpaired_electrons": {"+2": 0, "+1": 1, "0": 0}, "capture_of_a_carrier": {"charge_before": 0, "captures": "hole", "zero_phonon_line_eV": 3.06, "relaxation_energy_eV": 1.6, "mean_phonon_energy_meV": 68, "huang_rhys_factor": 23.7, "classical_barrier_to_nonradiative_capture_eV": 0.33, "emission_peak_if_radiative_eV": 1.46, "emission_width_at_300_K_eV": 0.83}}, "ground_state": {"method": "r²SCAN", "program": "our DFT code", "energy_above_hull_meV_per_atom": 53, "magnetic_order": "none"}, "notes_on_the_results": {"notes": ["Charges from +2 to 0 were calculated, in a supercell of 108 atoms whose images lie 11.1 Å apart. There, at one mean-value k-point, away from Γ, VASP relaxed nine defect structures with PBEsol, and then, with r²SCAN, the best at each charge that the defect held. A relaxation stops, often at its first step in the second functional, once it is predicted to gain under 4 meV more in the first or 8 meV in the second, and that gain is counted. One that runs out of steps may have up to 50 meV left. The size correction (after Kumagai and Oba) uses a static permittivity of 8.5 to 9.1 by axis. Of three sites it is on the one that is lowest at a charge of +2, by 1.01 and 1.48 eV in PBEsol. Its other charges were started only there, and on another site its levels may differ. Of the 15 sites that O has, only three were calculated.", "Aligned by the mean electrostatic potential, HSE06's valence-band top lies 0.82 eV below r²SCAN's, and its conduction-band bottom 0.07 eV above r²SCAN's, whose gap is 5.06 eV with the supercell's settings. Unless it is said below, a deep level stays put while those edges move, so its depth changes by that edge's shift.", "At a charge of +2, its 3 nearest Al (at first 1.76 to 1.89 Å away) move by 0.3 to 0.9 Å outwards. At a charge of +1, with one unpaired electron and 32% of the atoms' spin on one Al, its 3 nearest Al (at first 1.76 to 1.89 Å away) move about 0.15 Å outwards. At a charge of 0, its 3 nearest Al (at first 1.76 to 1.89 Å away) move by up to 0.2 Å inwards.", "These energies put the crystal 53 meV per atom above its competing phases of other formulas, so it is taken as level with them, which narrows the chemical potentials' range or fixes them.", "At a charge of 0 the defect can capture a hole from the valence-band top, which frees 3.06 eV. The atoms then move, by 2.1 amu^½ Å in mass-weighted distance, and give 1.60 eV to phonons, so the emission peaks at 1.46 eV. Of that relaxation, 0.43 eV is the correction for the cell's size, mostly for the ions' polarisation beyond it. The motion and its forces are only those within the cell. By the forces that set off that motion, the phonons' mean energy is 68 meV, and so the Huang–Rhys factor is 24. That makes the band 0.78 eV wide at half its height in the cold, and 0.83 eV at 300 K. The two states' parabolas cross 0.33 eV up, which is the classical barrier to capture without light. Any error in HSE06's gap passes into these energies. Stiff modes rule the phonons' mean energy, so the Huang–Rhys factor is a lower bound. The hole is taken from its band's edge, though by this method it first traps itself in this crystal, by 1.19 eV, which would lower the zero-phonon line by as much. In our tests in GaN, this method's emission peaks were 0.15 to 0.9 eV too low.", "No run was made at a negative charge, since the search stops where PBEsol shows no level of the defect's own for more electrons, so such a state isn't ruled out.", "N₂ and O₂ are taken as no richer than at 1000 K and 1 bar, and all else is at 0 K. With the Fermi level less than 2.03 eV above the valence-band top its energy is below zero, so it would form until it had pushed the Fermi level back. No growth is in equilibrium with so unstable a crystal. Its own atoms' chemical potentials are on average 0.05 eV higher than those that are used, and one element's may be many times that, which would shift the formation energies, but not the levels.", "HSE06 often makes so wide a gap too narrow, by a few tenths of an eV or, in the widest, by over 2 eV, so levels may lie further from one edge or both than is given, and one just inside the true gap may be missed. The edges' error also passes into the formation energies of charged states, and of those with a shallow or localised carrier."]}, "run_times": {"this_property": ["Our DFT code, r²SCAN single point (27 atoms, 36 k-points): 31 s on 4 vCPUs (Intel Xeon Platinum 8375C).", "Our DFT code, HSE06 single point with band energies (27 atoms, 24 k-points, bands at 1 k-point): 1.7 min on 16 vCPUs (AMD EPYC).", "Our DFT code, r²SCAN single point with band energies (27 atoms, 72 k-points, bands at 4 k-points): 13 s on 16 vCPUs (AMD EPYC).", "Our DFT code, r²SCAN DFPT Γ-point phonons, permittivity and Born charges with their ground state (27 atoms, 36 k-points, further k-points of its own for the field's response): 62 s on 16 vCPUs (AMD EPYC).", "pydefect, finite-size charge corrections, 10 runs: 2 s each on 4 vCPUs, summing to 20 s.", "Its runs, timed or not, include those on the perfect crystal, and any on an element, but not those behind its hull of competing phases."]}}